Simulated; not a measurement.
{"formula": "C17H23Cl2N3O2Zn", "space_group": "P1", "property": "spin–orbit splittings at the band edges", "method": {"name": "r²SCAN with spin–orbit coupling", "program": "dft", "known_error": "In our tests on 11 semiconductors with no atom heavier than tellurium, r²SCAN's split-off energies were typically 5% under the measured ones (in Carrier and Wei, arXiv:cond-mat/0403409), while its gaps are usually too narrow, and its spin splittings have had only one test against measurement (Sakano et al., arXiv:1205.3005)."}, "notes": ["The bands, and so the gap, were made self-consistent with spin–orbit coupling, with no atom moved.", "Coordinates of k are in the reciprocal axes of the conventional cell.", "The remaining notes are on the crystal's structure and ground state.", "In a crystal of molecules, the gap in r²SCAN+rVV10 was typically 35 to 45% narrower than by G₀W₀ in our tests."], "structure": {"cell": {"a": 7.337, "b": 8.311, "c": 8.531, "alpha": 113.54, "beta": 97.68, "gamma": 101.83}, "sites": [["N", "1a", 0, 0, 0], ["N", "1a", 0.1818, 0.7454, 0.882], ["N", "1a", 0.4445, 0.8314, 0.7201], ["H", "1a", 0.0642, 0.5586, 0.4627], ["H", "1a", 0.0383, 0.277, 0.8865], ["H", "1a", 0.1127, 0.179, 0.4364], ["H", "1a", 0.1407, 0.363, 0.1897], ["H", "1a", 0.2576, 0.1487, 0.2825], ["H", "1a", 0.3016, 0.3628, 0.4609], ["H", "1a", 0.2596, 0.777, 0.3887], ["H", "1a", 0.3184, 0.3607, 0.7743], ["H", "1a", 0.3785, 0.7978, 0.2279], ["H", "1a", 0.3918, 0.6219, 0.29], ["H", "1a", 0.4467, 0.1164, 0.6123], ["H", "1a", 0.5405, 0.1308, 0.4376], ["H", "1a", 0.6046, 0.5721, 0.4543], ["H", "1a", 0.6178, 0.9846, 0.1121], ["H", "1a", 0.6934, 0.8815, 0.426], ["H", "1a", 0.6986, 0.1883, 0.6401], ["H", "1a", 0.7268, 0.9639, 0.7389], ["H", "1a", 0.8085, 0.6858, 0.6369], ["H", "1a", 0.7945, 0.0687, 0.3129], ["H", "1a", 0.8198, 0.1728, 0.0239], ["H", "1a", 0.8759, 0.3743, 0.4409], ["H", "1a", 0.8583, 0.467, 0.2877], ["H", "1a", 0.8522, 0.505, 1.004], ["Zn", "1a", 0.2451, 0.9847, 0.8477], ["C", "1a", 0.0343, 0.7036, 0.9485], ["C", "1a", 0.0546, 0.2974, 0.2548], ["C", "1a", 0.0789, 0.4108, 0.8888], ["C", "1a", 0.1878, 0.2431, 0.3645], ["C", "1a", 0.2356, 0.4556, 0.8235], ["C", "1a", 0.2805, 0.6246, 0.8205], ["C", "1a", 0.3887, 0.7644, 0.34], ["C", "1a", 0.4304, 0.6869, 0.7432], ["C", "1a", 0.5638, 0.0945, 0.5469], ["C", "1a", 0.5684, 0.896, 0.482], ["C", "1a", 0.6078, 0.851, 0.6385], ["C", "1a", 0.6568, 0.6688, 0.5936], ["C", "1a", 0.7691, 0.0124, 0.1702], ["C", "1a", 0.9042, 0.1287, 0.1065], ["C", "1a", 0.9576, 0.4316, 0.3674], ["C", "1a", 0.9475, 0.8533, 0.0181], ["C", "1a", 0.9755, 0.5355, 0.9528], ["O", "1a", 0.5518, 0.5879, 0.6916], ["O", "1a", 0.8168, 0.8383, 0.1098], ["Cl", "1a", 0.0627, 0.9698, 0.6077], ["Cl", "1a", 0.4638, 0.246, 0.0389]], "relaxed_in": "r²SCAN+rVV10", "starting_structure": "a measured one from the Crystallography Open Database"}, "values": {"r²SCAN_gap_without_the_coupling_eV": 2.9, "r²SCAN_gap_with_the_coupling_eV": 2.89, "valence_top_at": "near k = (−0.5, 0.04, 0.42)", "conduction_bottom_at": "Γ", "valence_spin_splitting_meV": 5, "valence_spin_splitting_coefficient_α_eV_Å": "under 0.05", "conduction_spin_splitting_meV": 0, "conduction_spin_splitting_coefficient_α_eV_Å": "under 0.05"}, "ground_state": {"method": "r²SCAN+rVV10", "program": "dft", "energy_above_hull_meV_per_atom": 170, "magnetic_order": "none"}, "notes_on_the_results": {"notes": ["Without the coupling, neither edge is a threefold level that lies clear of the other bands, so no split-off energy is given.", "Spins at the valence edge: the band's two branches lie 4.7 meV apart. The edge lies 0.062 Å⁻¹ from the zone-boundary point k = (0.5, 0, −0.5), where time reversal makes them meet, and 1.3 meV higher than the band there. Near that point they have no splitting that is linear in k, or one with a coefficient under 0.05 eV Å. The fit gives about 0.049, which is too small to be resolved here.", "Spins at the conduction edge: the band's two branches lie within 1 meV of each other. Near Γ they have no splitting that is linear in k, or one with a coefficient under 0.05 eV Å.", "The remaining notes are on the crystal's structure and ground state.", "Its volume ends 6% smaller than in the measured structure from which it began. The calculation leaves out thermal and zero-point expansion."]}, "run_times": {"this_property": ["r²SCAN single point, 2 runs (48 atoms): 12 s (3×3×3 k-mesh) and 26 s (96 k-points) on 16 vCPUs (AMD EPYC).", "r²SCAN single point with band energies, 3 runs (48 atoms, 3×3×3 k-mesh): from 18 s (bands at 30 k-points) to 34 s (bands at 116 k-points) on 16 vCPUs (AMD EPYC), summing to 72 s.", "r²SCAN+SOC single point with band energies (48 atoms, 3×3×3 k-mesh, with a search for the band edges over many further k-points): 91 s on 16 vCPUs (AMD EPYC).", "Together these used 54 vCPU-minutes."]}}